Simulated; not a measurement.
{"series": "decomposition of an adsorbed fragment, as the crystal changes (reaction: SH* → S* + H*; face: (001)-2×1; cover of the other sites: none; other atom's group: H; strain: that of growth on Si; at the two atoms of one dimer (Si–SH and Si–H))", "what_changes": "the crystal", "about": "These values are gathered from the members' own records, and the series may have further members that aren't given here. A pair of members is compared in the methods that have both. The methods disagree on it if two put it in opposite orders, each by more than any stated margin, and it's otherwise too close to tell if one is within that margin. Signs are counted likewise. A percentage is null where the mean size is within the margin. Agreement between methods doesn't show that they're right.", "quantities": [{"quantity": "the barrier from the lowest earlier minimum on the surface to the saddle, in eV", "methods_and_checks": ["Plane-wave PAW DFT on slabs in the DFT code, with no zero-point terms. A learned potential proposed the structures, r²SCAN+rVV10 converged them, and any other method is a single point on those. This sort of step missed our check against measurements. Against a barrier that we estimated from the measured lifetime of SiH₃ on Si(001) and an assumed prefactor, with zero-point terms added and the lowest of our mechanisms, r²SCAN+rVV10 was 0.34 eV too low (36% of its size). On the same structures the error was 0.34 eV (37%) in HSE06-D3(BJ), 0.53 eV (56%) in rev-vdW-DF2, 0.40 eV (43%) in RPBE. RPBE has no dispersion term, so can put a state that dispersion binds, as it does a large adsorbed molecule, far too high. The methods' agreement is therefore also counted without it."], "members": [{"member": "Si", "note": "Its own record lists a doubt.", "r²SCAN+rVV10": 0.7, "HSE06-D3(BJ)": 0.9, "rev-vdW-DF2": 0.66, "RPBE": 0.7}, {"member": "Si₀.₅Ge₀.₅", "note": "Its own record lists a doubt.", "r²SCAN+rVV10": 0.63, "HSE06-D3(BJ)": 0.81, "rev-vdW-DF2": 0.58, "RPBE": 0.6}], "agreement": {"margin": 0.03, "all methods but RPBE": {"on_each_member's_sign": {"agree": 2, "disagree": 0}, "on_each_pair's_order": {"agree": 1, "disagree": 0}}, "all methods": {"on_each_member's_sign": {"agree": 2, "disagree": 0}, "on_each_pair's_order": {"agree": 1, "disagree": 0}}, "HSE06-D3(BJ) against r²SCAN+rVV10": {"on_each_member's_sign": {"agree": 2, "disagree": 0}, "on_each_pair's_order": {"agree": 1, "disagree": 0}, "mean_difference": 0.19, "mean_absolute_difference_as_percent_of_the_mean_size": 28.6, "mean_absolute_difference_in_changes_between_members_as_percent_of_their_mean_size": 28.6}, "rev-vdW-DF2 against r²SCAN+rVV10": {"on_each_member's_sign": {"agree": 2, "disagree": 0}, "on_each_pair's_order": {"agree": 1, "disagree": 0}, "mean_difference": -0.045, "mean_absolute_difference_as_percent_of_the_mean_size": 6.8, "mean_absolute_difference_in_changes_between_members_as_percent_of_their_mean_size": 14.3}, "RPBE against r²SCAN+rVV10": {"on_each_member's_sign": {"agree": 2, "disagree": 0}, "on_each_pair's_order": {"agree": 1, "disagree": 0}, "mean_difference": -0.015, "mean_absolute_difference_as_percent_of_the_mean_size": 2.3, "mean_absolute_difference_in_changes_between_members_as_percent_of_their_mean_size": 42.9}}}, {"quantity": "the largest rise on the whole way from the reactants to the products, any desorption included, in eV", "methods_and_checks": ["Plane-wave PAW DFT on slabs in the DFT code, with no zero-point terms. A learned potential proposed the structures, r²SCAN+rVV10 converged them, and any other method is a single point on those. This sort of step missed our check against measurements. Against a barrier that we estimated from the measured lifetime of SiH₃ on Si(001) and an assumed prefactor, with zero-point terms added and the lowest of our mechanisms, r²SCAN+rVV10 was 0.34 eV too low (36% of its size). On the same structures the error was 0.34 eV (37%) in HSE06-D3(BJ), 0.53 eV (56%) in rev-vdW-DF2, 0.40 eV (43%) in RPBE. RPBE has no dispersion term, so can put a state that dispersion binds, as it does a large adsorbed molecule, far too high. The methods' agreement is therefore also counted without it."], "members": [{"member": "Si", "note": "Its own record lists a doubt.", "r²SCAN+rVV10": 0.7, "HSE06-D3(BJ)": 0.9, "rev-vdW-DF2": 0.66, "RPBE": 0.7}, {"member": "Si₀.₅Ge₀.₅", "note": "Its own record lists a doubt.", "r²SCAN+rVV10": 0.63, "HSE06-D3(BJ)": 0.81, "rev-vdW-DF2": 0.58, "RPBE": 0.6}], "agreement": {"margin": 0.03, "all methods but RPBE": {"on_each_member's_sign": {"agree": 2, "disagree": 0}, "on_each_pair's_order": {"agree": 1, "disagree": 0}}, "all methods": {"on_each_member's_sign": {"agree": 2, "disagree": 0}, "on_each_pair's_order": {"agree": 1, "disagree": 0}}, "HSE06-D3(BJ) against r²SCAN+rVV10": {"on_each_member's_sign": {"agree": 2, "disagree": 0}, "on_each_pair's_order": {"agree": 1, "disagree": 0}, "mean_difference": 0.19, "mean_absolute_difference_as_percent_of_the_mean_size": 28.6, "mean_absolute_difference_in_changes_between_members_as_percent_of_their_mean_size": 28.6}, "rev-vdW-DF2 against r²SCAN+rVV10": {"on_each_member's_sign": {"agree": 2, "disagree": 0}, "on_each_pair's_order": {"agree": 1, "disagree": 0}, "mean_difference": -0.045, "mean_absolute_difference_as_percent_of_the_mean_size": 6.8, "mean_absolute_difference_in_changes_between_members_as_percent_of_their_mean_size": 14.3}, "RPBE against r²SCAN+rVV10": {"on_each_member's_sign": {"agree": 2, "disagree": 0}, "on_each_pair's_order": {"agree": 1, "disagree": 0}, "mean_difference": -0.015, "mean_absolute_difference_as_percent_of_the_mean_size": 2.3, "mean_absolute_difference_in_changes_between_members_as_percent_of_their_mean_size": 42.9}}}, {"quantity": "the reaction energy, in eV", "methods_and_checks": ["Plane-wave PAW DFT on slabs in the DFT code, with no zero-point terms. A learned potential proposed the structures, r²SCAN+rVV10 converged them, and any other method is a single point on those. This sort of step missed our check against measurements. Against a barrier that we estimated from the measured lifetime of SiH₃ on Si(001) and an assumed prefactor, with zero-point terms added and the lowest of our mechanisms, r²SCAN+rVV10 was 0.34 eV too low (36% of its size). On the same structures the error was 0.34 eV (37%) in HSE06-D3(BJ), 0.53 eV (56%) in rev-vdW-DF2, 0.40 eV (43%) in RPBE. RPBE has no dispersion term, so can put a state that dispersion binds, as it does a large adsorbed molecule, far too high. The methods' agreement is therefore also counted without it."], "members": [{"member": "Si", "note": "Its own record lists a doubt.", "r²SCAN+rVV10": -0.6, "HSE06-D3(BJ)": -0.47, "rev-vdW-DF2": -0.53, "RPBE": -0.44}, {"member": "Si₀.₅Ge₀.₅", "note": "Its own record lists a doubt.", "r²SCAN+rVV10": -0.38, "HSE06-D3(BJ)": -0.26, "rev-vdW-DF2": -0.33, "RPBE": -0.28}], "agreement": {"margin": 0.03, "all methods but RPBE": {"on_each_member's_sign": {"agree": 2, "disagree": 0}, "on_each_pair's_order": {"agree": 1, "disagree": 0}}, "all methods": {"on_each_member's_sign": {"agree": 2, "disagree": 0}, "on_each_pair's_order": {"agree": 1, "disagree": 0}}, "HSE06-D3(BJ) against r²SCAN+rVV10": {"on_each_member's_sign": {"agree": 2, "disagree": 0}, "on_each_pair's_order": {"agree": 1, "disagree": 0}, "mean_difference": 0.125, "mean_absolute_difference_as_percent_of_the_mean_size": 25.5, "mean_absolute_difference_in_changes_between_members_as_percent_of_their_mean_size": 4.5}, "rev-vdW-DF2 against r²SCAN+rVV10": {"on_each_member's_sign": {"agree": 2, "disagree": 0}, "on_each_pair's_order": {"agree": 1, "disagree": 0}, "mean_difference": 0.06, "mean_absolute_difference_as_percent_of_the_mean_size": 12.2, "mean_absolute_difference_in_changes_between_members_as_percent_of_their_mean_size": 9.1}, "RPBE against r²SCAN+rVV10": {"on_each_member's_sign": {"agree": 2, "disagree": 0}, "on_each_pair's_order": {"agree": 1, "disagree": 0}, "mean_difference": 0.13, "mean_absolute_difference_as_percent_of_the_mean_size": 26.5, "mean_absolute_difference_in_changes_between_members_as_percent_of_their_mean_size": 27.3}}}]}